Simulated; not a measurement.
{"formula": "WMoTe2Se2", "space_group": "P-6m2", "property": "point defect", "of": {"defect": "W vacancy"}, "method": {"name": "HSE06 supercell at one k-point, with the atoms held where r²SCAN+rVV10 left them after a search in PBEsol, and corrected for its size", "program": "VASP 6.6.1, with our DFT code for the band gap and the permittivities, and pydefect 0.10.1 for the correction"}, "notes": ["Charges from +2 to −4 were calculated, in a supercell of 54 atoms whose images lie 10.2 Å apart. There, at one mean-value k-point, away from Γ, VASP relaxed 40 defect structures with PBEsol, and then, with r²SCAN+rVV10, the best at each charge that the defect held. A relaxation stops, often at its first step in the second functional, once it is predicted to gain under 4 meV more in the first or 8 meV in the second, and that gain is counted. One that runs out of steps may have up to 50 meV left. The size correction (after Kumagai and Oba) uses a static permittivity of 7.5 to 18.2 by axis.", "Each charge's spin was chosen at a k-point that splits degenerate levels, and in PBEsol unless another came close there, so a higher one may be the true one.", "The remaining notes are on the crystal's structure and ground state.", "Without spin–orbit coupling, a narrow gap in r²SCAN+rVV10 of a compound of Sb, Te, Hg or Tl can be too wide as well as too narrow.", "With spin–orbit coupling a gap in r²SCAN+rVV10 is usually too narrow, so it needn't be nearer the real one than the gap without."], "caution": "Some of these results are doubtful; see the notes after them.", "values": {"host_band_gap_eV": 1.06, "stable_charges": [0, -1, -2], "further_charges_may_be_stable": true, "transition_levels": [{"charges": "0/-1", "above_valence_band_eV": null, "below_conduction_band_eV": null}, {"charges": "-1/-2", "above_valence_band_eV": 0.76, "below_conduction_band_eV": 0.3}]}, "structure": {"cell": {"a": 3.412, "c": 13.708}, "sites": [["W", "1a", 0, 0, 0], ["Mo", "1d", "1/3", "2/3", 0.5], ["Te", "2g", 0, 0, 0.3655], ["Se", "2h", "1/3", "2/3", 0.1187]], "relaxed_in": "r²SCAN+rVV10", "starting_structure": "a calculated one from the Alexandria database"}, "ground_state": {"method": "r²SCAN+rVV10", "program": "our DFT code", "energy_above_hull_meV_per_atom": 35, "magnetic_order": "none"}, "notes_on_the_results": {"notes": ["VASP then ran HSE06 on five of the defect's structures and on the perfect cell, with the atoms held. Those are the states that were stable in r²SCAN or might become so, and the hybrid hasn't tested any other charge. The valence-band top is the perfect cell's highest level, moved by r²SCAN's step from its k-point to the true top, and the gap of 1.1 eV is HSE06's by our DFT code. These values leave out spin–orbit coupling, which narrows the ground state's gap by 0.13 eV.", "As the Fermi level rises through the gap, the defect's charge goes from 0 to −1, then −2. (0/−1) isn't settled: at a charge of 0, a further hole may well be held like the one before it, but this method can't show by how much. (−1/−2) lies 0.76 eV above the valence-band top and 0.30 eV below the conduction-band bottom. It isn't known whether the defect can turn positive.", "Counting from the valence-band top, the study from r²SCAN+rVV10's energies, in the same gap, has (0/−1) not settled; (−1/−2) at 0.35 eV.", "At a charge of −2, with two unpaired electrons and 77% of the atoms' spin on five W, its 6 nearest Se (at first 2.56 Å away) move about 0.05 Å outwards. At a charge of −1, with three unpaired electrons and 71% of the atoms' spin on four W and two Se, its 6 nearest Se (at first 2.56 Å away) move about 0.05 Å outwards.", "At a charge of −2 or above, the vacancy's holes can bond the anions around it in many ways. So further starting structures brought those anions together, or moved one towards the empty site. The most promising new structures, if any, were also relaxed in r²SCAN+rVV10, and count where it finds them clearly lower. A still lower one isn't ruled out. That near the conduction-band bottom, and at so high a charge, (−1/−2) may not lie in the gap at all, given the error of the correction for the cell's size.", "These further numbers aren't settled. Another state at a charge of 0 isn't counted, since a carrier has a wide orbital, which in so small a cell gains too much by exchange with itself. If it is counted, then by HSE06's own states, at 0, −1, −2 and −3, (0/−1) lies 0.12 eV above the valence-band top. The energy of so spread a hole depends on the cell. At its one k-point, the perfect crystal's highest filled level lies 0.12 eV below the valence-band top, and the hole gains up to 0.11 eV by exchange with itself.", "In r²SCAN another spin lay about as low at a charge of −1 and −2. The hybrid wasn't run with that spin, so such a charge may be more stable than it seems here."], "on_the_method": {"known_error": "This sort of defect wasn't checked systematically, but donors' levels deeper than 0.1 eV were 0.3 eV from measured ones on average, and anion vacancies' 0.5 eV."}}, "run_times": {"this_property": ["Our DFT code, r²SCAN single point, 2 runs (6 atoms): 8 s (98 k-points) and 11 s (363 k-points) on 4 vCPUs (AMD EPYC).", "Our DFT code, r²SCAN single point with band energies, 2 runs (6 atoms, 243 k-points): 10 s (bands at 18 k-points) and 21 s (bands at 98 k-points) on 4 vCPUs (AMD EPYC).", "Our DFT code, HSE06 single point with band energies (6 atoms, 128 k-points, bands at 3 k-points): 1.7 min on 16 vCPUs (Intel Xeon).", "Our DFT code, HSE06 single point (6 atoms, 128 k-points): 29 s on 16 vCPUs (AMD EPYC).", "Our DFT code, r²SCAN single point with band energies (6 atoms, 243 k-points, bands at 4 k-points): 10 s on 4 vCPUs (Intel Xeon).", "Our DFT code, r²SCAN DFPT Γ-point phonons, permittivity and Born charges with their ground state (6 atoms, 363 k-points, further k-points of its own for the field's response): 38 s on 16 vCPUs (AMD EPYC).", "pydefect, finite-size charge corrections, 40 runs: 2 to 4 s each on 4 vCPUs (AMD EPYC), summing to 87 s.", "Its runs, timed or not, include those on the perfect crystal, and the semilocal search for the defect's structures."]}}